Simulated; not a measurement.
{"formula": "Hf4Zn", "space_group": "I4/mmm", "property": "relaxed structure and formation energy", "method": {"name": "r²SCAN", "program": "dft", "known_error": "On alloys and other crystals with few anions or none in our tests, it missed measured formation enthalpies by 0.05 eV per atom and volumes by 1.5% on average. Its competing phases and elements may have used any of our builds. Put on one zero, their energies agreed within 0.13 meV per atom in nine of ten, but about one magnetic run in fifty ended in another state."}, "notes": ["A learned potential took the relaxation's first steps, and DFT finished it. No distortion of lower symmetry was looked for, except any that an order of spins or orbitals brings, so the crystal may be unstable against one.", "The values with spin–orbit coupling rest on a further run, with no atom moved. All the others leave it out.", "The hull is built from a list of measured and predicted phases of these elements, in the same method. Most of those were relaxed by a learned potential and then loosely by DFT, which in a few left the potential's cell as it was.", "In our tests the cohesive energies of 22 transition metals missed by 0.4 eV per atom on average, and a compound carries its elements' errors in proportion.", "The states at the Fermi level are averaged over about 0.1 eV.", "A label such as Hf1 counts that element's sites, in the structure's order.", "The formation energy is relative to hcp Hf and hcp Zn.", "Our list of phases has no other structure of this formula, so none was compared."], "structure": {"cell": {"a": 3.222, "c": 19.998}, "sites": [["Hf", "4e", 0, 0, 0.193], ["Hf", "4e", 0, 0, 0.4118], ["Zn", "2a", 0, 0, 0]], "relaxed_in": "r²SCAN", "before_relaxation": {"source": "a calculated one from the Alexandria database", "space_group": "I4/mmm", "cell": {"a": 3.215, "c": 20.202}, "sites": [["Hf", "4e", 0, 0, 0.1942], ["Hf", "4e", 0, 0, 0.4109], ["Zn", "2a", 0, 0, 0]]}}, "values": {"formation_energy_eV_per_atom": -0.08, "energy_above_hull_meV_per_atom": 42, "cohesive_energy_eV_per_atom": 5.46, "band_gap_eV": 0.0, "states_at_fermi_level_per_eV_per_atom": 1.02, "unenhanced_sommerfeld_coefficient_mJ_per_K2_per_mol_of_atoms": 2.41, "density_g_per_cm3": 12.47, "volume_Å3_per_atom": 20.76, "magnetic_order": "none", "formation_energy_with_spin_orbit_eV_per_atom": -0.081, "band_gap_with_spin_orbit_eV": 0.0, "states_at_fermi_level_with_spin_orbit_per_eV_per_atom": 1.01, "dimensions_of_bonding": 3, "is_polar": false, "nearest_neighbours_Å": {"Hf–Zn": 2.88, "Hf–Hf": 3.1}, "neighbours": {"Hf1": "12 Hf (4 at 3.10 and 8 at 3.22 Å) [cuboctahedron]", "Hf2": "4 Zn at 2.88 Å and 9 Hf (4 at 3.10, 4 at 3.22 and 1 at 3.53 Å)", "Zn": "8 Hf at 2.88 Å and 4 Zn at 3.22 Å"}, "lowest_mixture_of_other_formulas": [{"formula": "Hf2Zn", "space_group": "I4/mmm", "share_of_atoms": 0.6, "formation_energy_eV_per_atom": -0.202, "structure_is_from": "the Materials Project"}, {"formula": "Hf", "share_of_atoms": 0.4}], "energy_above_that_mixture_meV_per_atom": 42}, "notes_on_the_results": {"notes": ["No lower state came from starting with parallel or opposed spins."]}, "run_times": {"relaxation_and_ground_state": ["The learned potential PET-MAD, first guess at the structure, which DFT may not use (5 atoms): 14 s on 4 vCPUs (Intel Xeon).", "r²SCAN single point, 16 runs: from 6 s (5 atoms, 324 k-points, light settings) to 35 s (10 atoms, 200 k-points, spin-polarised, light settings) on 4 vCPUs (AMD EPYC), summing to 3.5 min.", "r²SCAN single point (10 atoms, 196 k-points, spin-polarised, light settings): 11 s on 16 vCPUs (AMD EPYC).", "r²SCAN relaxation (5 atoms, 400 k-points, 5 steps): 12 s on 4 vCPUs (AMD EPYC).", "r²SCAN single point with band energies (5 atoms, 576 k-points, bands at 198 k-points): 15 s on 4 vCPUs (AMD EPYC).", "r²SCAN single point with density of states (5 atoms, 243 k-points, 1,944-point k-mesh for the density of states): 28 s on 4 vCPUs (AMD EPYC).", "r²SCAN+SOC single point with density of states (5 atoms, 243 k-points, 1,944-point k-mesh for the density of states): 17 s on 16 vCPUs (Intel Xeon).", "Together these used 26 vCPU-minutes."]}}